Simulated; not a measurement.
{"formula": "CuAuO2", "space_group": "R-3m", "property": "Mössbauer parameters", "of": {"nucleus": "197Au"}, "method": {"name": "r²SCAN", "program": "dft", "known_error": "Those of linear gold(I) were 11 to 38% too small, and those of square-planar gold(III) up to 1.9 mm/s off, most of all where the measured one is near zero. These runs use the DFT code's usual PAW data, as the ground state did."}, "notes": ["The hyperfine field rests on the calculated magnetic order, leaves out its orbital and dipolar parts, which can be as large, and isn't given as a value. It has hardly been tested at this nucleus, and may be several times off.", "Spin–orbit coupling is left out, which can move the gradients at and beside Au. In our tests it moved some heavy elements' by next to nothing, and Bi's in Bi₂Se₃ by over half.", "The gradients are those of the magnetic state, whose order, uneven filling of the orbitals or slight distortion can give a site a gradient or an asymmetry that the structure's symmetry forbids.", "A range runs over a site's atoms, which the magnetic state makes differ.", "The remaining notes are on the crystal's structure and ground state.", "Without a U, r²SCAN can turn an insulating oxide or halide with moments into a metal.", "r²SCAN can give a metal moments that are too large, or that the real one lacks, and can choose the wrong order."], "caution": "The crystal's structure or ground state is in some doubt; see the notes after the results.", "structure": {"cell": {"a": 2.987, "c": 18.194}, "sites": [["Cu", "3a", 0, 0, 0], ["Au", "3b", 0, 0, 0.5], ["O", "6c", 0, 0, 0.3889]], "relaxed_in": "r²SCAN", "starting_structure": "a calculated one from the Alexandria database"}, "values": {"sites": {"Au": {"isomer_shift_mm_per_s": null, "quadrupole_splitting_mm_per_s": -2.58, "Vzz_1e21_V_per_m2": -24.3, "asymmetry": {"from": 0.07, "to": 0.09}, "Vzz_axis": "along c (towards a neighbouring O)", "contact_hyperfine_field_T": null}}}, "ground_state": {"method": "r²SCAN", "program": "dft", "energy_above_hull_meV_per_atom": 0, "magnetic_order": "antiferromagnetic", "kind_of_order_is_decided_in_this_method": false}, "notes_on_the_results": {"notes": ["The parameters are for atoms at rest. Velocities are for the γ ray of 77.3 keV. The splitting has the sign of eQVzz, for the ground level's tabulated quadrupole moment Q of +547 mb (Stone, IAEA, INDC(NDS)-0833, 2021).", "At Au the isomer shift comes out as +0.41 to +0.55 mm/s.", "At Au the calculation gives a contact hyperfine field of size 0.0 to 66.7 T.", "By Löwdin's projections in the DFT code, Au's d orbitals hold 9.43 electrons, and dxy + dx²−y² − (dxz + dyz)/2 − dz² is +0.42, with z along the axis of Vzz. These counts move charge from anions to cations, so they compare only between sites with like neighbours, and to about 0.03 electron. A positive imbalance makes Vzz more positive, but uneven p orbitals, which aren't counted, often outweigh it.", "The isomer shift is against a source in Pt, from the density at the nucleus by a straight line that is fitted to the measured shifts of 12 sites. It misses those by nearly a fifth of their range, so the shift isn't given as a value.", "The remaining notes are on the crystal's structure and ground state.", "The magnetic order is undecided, since the lowest states are too close to rank with confidence.", "A non-collinear magnetic order, of which none was calculated, is likely to be lower.", "In its magnetic order, a distortion strains the crystal by up to 0.2%, which is averaged out in the structure that is given."]}, "run_times": {"this_property": ["r²SCAN single point with electric field gradients (16 atoms, 1,152 k-points, spin-polarised): 87 s on 16 vCPUs (Intel Xeon).", "r²SCAN single point with electric field gradients on a coarser k-mesh as a check (16 atoms, 540 k-points, spin-polarised): 54 s on 16 vCPUs (Intel Xeon).", "r²SCAN single point (16 atoms, 1,568 k-points, spin-polarised): 2.3 min on 16 vCPUs (AMD EPYC).", "Together these used 74 vCPU-minutes."]}}